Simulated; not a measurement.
{"material": "amorphous SiO₂/largely crystalline HfO₂ with an oxide layer of 75% Sn and 25% Na", "family": "dipole layers between amorphous silica and largely crystalline hafnia", "design": {"dopant": "Na", "codopant": "Sn", "share": 75}, "added_cations_1e14_per_cm2": {"Na": 1.81, "Sn": 5.44}, "method": "Learned potentials made this structure. NEP89 quenched the two films, and PET-MAD relaxed them, and then, with every mass set to 25 u, melted the middle of the stack at 5000 K, held it at 3200 K for 4.5 ps, cooled it to 1400 K in 9 ps and then to 100 K, and relaxed it. r²SCAN at 500 eV (PAW, Γ point, dipole correction) then relaxed it for up to 12 steps, towards 0.12 eV/Å. Atoms tagged 0 stayed where the potentials put them, and those tagged 2 moved as one body. The undoped stacks' and crystalline oxides' values were calculated beforehand in the DFT code, with the same PAW files. A threshold shift is the vacuum step of a blank, which is the same stack with a layer of HfO₂, less this stack's.", "check_against_measurements": "This method missed its check: for six elements, differences between mean shifts were 0.32 V off, where 0.25 was allowed and predicting no change gives 0.44. That supports a large change's direction, and not its size. The other quantities are unchecked. No measured shift was compared for Na. No measured shift was compared for Sn.", "limits": "There is no silicon channel, gate metal or fixed charge, and the layer was put at the interface by hand. The potentials have no explicit long-range electrostatics. PET-MAD's energies favour large dipoles more than r²SCAN's do, so it probably exaggerates differences between layers. The slab's free faces can set its gap. The melt's height is fixed by an assumed volume for each oxide, which the added thickness mostly repeats.", "note": "This is one small glass. Its step scatters from glass to glass by 0.6 to 1.2 V, depending on the layer, so only the mean of many is a prediction. A state's shares are as the DFT code divides it among the atoms, and another division would give other shares.", "zero_of_the_shifts": "The blank only adds HfO₂ to HfO₂, which should shift nothing, yet its vacuum step lies 0.26 ± 0.05 V from that of the stack with no layer, for an unknown cause. So the zero of these shifts is unsure by about that much, and those from the blank were mostly more negative than the measured ones.", "threshold_shift_of_all_cells_V": {"mean": -0.454, "standard_error": 0.077, "cells": 123, "mean_from_the_stack_with_no_layer": -0.196}, "r2SCAN": {"vacuum_step_hafnia_less_silica_eV": -1.667, "slab_gap_eV": 2.435, "highest_filled_state_shares": {"O": 0.93, "Si": 0.06, "Hf": 0.0, "Na": 0.01, "Sn": 0.0}, "lowest_empty_state_shares": {"O": 0.55, "Si": 0.02, "Hf": 0.11, "Na": 0.01, "Sn": 0.31}, "threshold_shift_V": -0.332, "largest_force_left_eV_per_angstrom": 0.114, "dopants": {"Na": {"effective_coordination_number": 3.74, "oxygen_bond_angstrom": 2.42, "share_of_its_oxygens_on_Si": 0.3, "share_of_its_oxygens_on_Hf": 0.6}, "Sn": {"effective_coordination_number": 5.04, "oxygen_bond_angstrom": 2.034, "share_of_its_oxygens_on_Si": 0.23, "share_of_its_oxygens_on_Hf": 0.69}}, "Si_O_Si_bridges": 44, "oxygens_on_one_Si": 8, "O_O_bonds": 0}, "HSE06_on_that_structure": {"vacuum_step_hafnia_less_silica_eV": -1.791, "slab_gap_eV": 3.546}, "structure_from_the_learned_potentials": {"cell_angstrom": [10.5, 10.5, 29.0], "elements": "O O O O Si O O Si O O O Si O O Si O O Si O O O O O O O O O O Si O Si O Si O O Si O Si O O O O Si O Si O O Si O O Si Si Si O O Si O O O O O Si Si O Si Si O Si Si Si O O O O O O O O O O O Hf Hf O Hf Hf O O O O O O O O O O O O O Hf O Hf O Hf O O O Hf O O O O Hf O O O O O Hf O Hf O Hf Hf Hf Hf Hf Hf Hf Hf O O O Hf Hf O O Hf O O O Hf O Hf O Na O Na O O O Sn Sn Sn O O O Sn O O O Sn O Sn O", "tags": "101111010100111100110011010010011000100010010101010101110000000101001001112111112221212111222121222222121211122211112212112111112122122222221112111111111111111111111", "positions_angstrom": [[1.223, 1.922, 9.937], [8.316, 8.392, 5.456], [5.284, 7.874, 10.931], [2.693, 1.539, 12.07], [4.21, 2.058, 11.594], [8.865, 4.816, 12.491], [6.318, 6.711, 5.277], [4.335, 5.086, 11.329], [1.421, 1.264, 5.531], [6.608, 0.434, 10.335], [6.534, 1.057, 5.956], [5.37, 5.598, 5.969], [4.062, 9.925, 10.165], [4.157, 5.141, 9.705], [9.579, 0.225, 13.267], [0.196, 2.95, 12.132], [9.181, 1.003, 5.597], [1.27, 0.757, 8.828], [8.062, 0.149, 12.653], [7.996, 2.428, 11.607], [0.269, 9.429, 5.732], [5.67, 9.144, 5.764], [10.151, 7.753, 11.592], [3.382, 7.518, 9.116], [2.613, 5.385, 7.572], [7.632, 7.412, 12.059], [7.86, 4.992, 8.133], [8.038, 2.604, 7.314], [6.046, 7.091, 12.128], [3.978, 0.631, 5.732], [2.709, 4.539, 6.188], [8.983, 6.29, 9.885], [3.831, 8.363, 10.441], [3.137, 3.019, 6.485], [5.168, 0.045, 8.029], [8.206, 8.943, 8.356], [1.164, 9.824, 9.56], [0.126, 0.5, 6.114], [1.202, 4.577, 5.595], [2.591, 0.856, 7.901], [4.342, 10.031, 15.656], [9.595, 8.329, 7.777], [6.825, 8.054, 6.038], [5.411, 7.489, 13.57], [2.78, 1.459, 6.4], [4.489, 1.862, 10.006], [8.992, 4.563, 5.794], [8.736, 7.505, 10.866], [10.44, 6.802, 5.803], [2.065, 1.1, 18.76], [10.389, 5.257, 6.276], [1.163, 1.84, 11.543], [3.793, 6.082, 8.413], [0.261, 0.449, 11.981], [9.471, 3.753, 10.006], [7.063, 1.136, 11.752], [3.939, 5.173, 5.3], [8.042, 10.459, 7.79], [7.034, 8.044, 7.667], [0.086, 0.824, 7.727], [4.993, 6.322, 7.369], [9.786, 8.22, 6.162], [7.77, 4.099, 6.784], [8.289, 8.797, 9.955], [9.235, 4.966, 9.003], [5.152, 0.435, 9.574], [6.305, 4.276, 6.125], [5.329, 0.082, 6.406], [9.2, 3.589, 11.63], [7.97, 1.132, 6.679], [10.423, 5.112, 7.911], [2.724, 8.429, 11.647], [9.602, 3.353, 16.429], [9.642, 3.399, 20.039], [5.649, 6.997, 23.669], [5.451, 5.538, 18.46], [7.178, 7.432, 19.271], [6.844, 3.422, 19.486], [4.509, 1.542, 17.859], [9.422, 7.447, 15.64], [8.411, 1.746, 21.906], [1.691, 8.742, 23.295], [4.278, 10.494, 22.196], [3.405, 4.707, 17.472], [9.525, 3.496, 22.196], [6.843, 5.446, 19.793], [5.69, 5.24, 21.713], [10.223, 9.313, 13.703], [0.046, 6.454, 17.819], [4.485, 7.048, 20.159], [8.091, 6.992, 23.721], [2.839, 10.493, 23.72], [3.162, 5.244, 21.907], [9.949, 1.253, 17.826], [0.398, 6.995, 23.667], [1.8, 6.339, 19.685], [5.649, 3.493, 23.671], [0.441, 8.742, 21.71], [2.839, 3.493, 23.723], [1.691, 5.243, 23.295], [8.09, 10.493, 23.719], [6.943, 8.742, 23.296], [7.274, 1.492, 17.867], [1.691, 1.741, 23.295], [9.724, 6.936, 20.162], [0.439, 5.244, 21.709], [4.533, 0.024, 20.14], [5.652, 8.768, 19.653], [4.719, 9.03, 17.947], [3.162, 1.745, 21.907], [8.413, 8.743, 21.906], [8.411, 5.244, 21.905], [8.549, 7.224, 17.422], [4.326, 4.799, 14.692], [5.534, 1.447, 12.414], [9.817, 1.311, 14.394], [8.09, 3.495, 23.723], [5.689, 1.735, 21.713], [3.09, 10.284, 17.321], [0.439, 1.734, 21.711], [3.543, 5.414, 19.397], [9.719, 0.144, 20.075], [6.942, 1.742, 23.297], [8.461, 10.394, 18.376], [5.819, 1.571, 19.47], [0.048, 5.17, 19.37], [0.554, 8.482, 15.322], [7.932, 3.355, 17.514], [4.276, 3.495, 22.199], [0.373, 1.759, 19.621], [2.839, 6.993, 23.721], [5.69, 8.741, 21.713], [6.759, 6.779, 16.275], [9.528, 10.494, 22.194], [6.942, 5.243, 23.297], [3.162, 8.743, 21.906], [0.399, 3.495, 23.665], [4.277, 6.995, 22.196], [5.649, 10.494, 23.669], [0.398, 10.494, 23.667], [1.433, 3.66, 19.049], [0.303, 1.788, 16.075], [9.727, 8.832, 18.06], [9.528, 6.994, 22.194], [1.881, 7.433, 14.417], [4.694, 2.397, 14.997], [2.14, 8.85, 18.287], [8.498, 6.142, 14.075], [8.376, 5.241, 18.395], [4.073, 3.512, 19.98], [3.281, 5.992, 12.14], [3.609, 6.556, 14.05], [2.99, 2.82, 18.062], [5.619, 8.575, 16.176], [5.845, 5.521, 11.762], [2.222, 2.266, 16.276], [6.465, 3.817, 16.345], [0.956, 9.097, 11.349], [1.265, 10.233, 16.089], [4.132, 3.602, 11.893], [7.433, 9.156, 17.043], [0.687, 8.028, 19.238], [4.171, 7.125, 15.99], [5.188, 5.363, 16.418], [6.996, 10.357, 19.742]]}, "structure_after_r2SCAN": {"cell_angstrom": [10.5, 10.5, 29.0], "elements": "O O O O Si O O Si O O O Si O O Si O O Si O O O O O O O O O O Si O Si O Si O O Si O Si O O O O Si O Si O O Si O O Si Si Si O O Si O O O O O Si Si O Si Si O Si Si Si O O O O O O O O O O O Hf Hf O Hf Hf O O O O O O O O O O O O O Hf O Hf O Hf O O O Hf O O O O Hf O O O O O Hf O Hf O Hf Hf Hf Hf Hf Hf Hf Hf O O O Hf Hf O O Hf O O O Hf O Hf O Na O Na O O O Sn Sn Sn O O O Sn O O O Sn O Sn O", "tags": "101111010100111100110011010010011000100010010101010101110000000101001001112111112221212111222121222222121211122211112212112111112122122222221112111111111111111111111", "positions_angstrom": [[1.232, 1.965, 9.897], [8.316, 8.392, 5.456], [5.273, 7.93, 10.963], [2.676, 1.575, 12.051], [4.21, 2.061, 11.591], [8.806, 4.8, 12.446], [6.318, 6.711, 5.277], [4.384, 5.082, 11.279], [1.421, 1.264, 5.531], [6.587, 0.427, 10.297], [6.534, 1.057, 5.956], [5.37, 5.598, 5.969], [4.024, 9.925, 10.15], [4.236, 5.122, 9.661], [9.556, 0.189, 13.13], [0.214, 3.006, 12.118], [9.181, 1.003, 5.597], [1.27, 0.757, 8.828], [8.027, 0.048, 12.576], [8.039, 2.356, 11.609], [0.269, 9.429, 5.732], [5.67, 9.144, 5.764], [10.209, 7.679, 11.46], [3.367, 7.491, 9.155], [2.613, 5.385, 7.572], [7.641, 7.45, 12.072], [7.86, 4.992, 8.133], [8.038, 2.604, 7.314], [6.054, 7.148, 12.136], [3.978, 0.631, 5.732], [2.709, 4.539, 6.188], [8.908, 6.265, 9.886], [3.802, 8.37, 10.465], [3.137, 3.019, 6.485], [5.168, 0.045, 8.029], [8.206, 8.943, 8.356], [1.165, 9.846, 9.603], [0.126, 0.5, 6.114], [1.202, 4.577, 5.595], [2.591, 0.856, 7.901], [4.298, 9.912, 15.448], [9.595, 8.329, 7.777], [6.825, 8.054, 6.038], [5.387, 7.519, 13.592], [2.78, 1.459, 6.4], [4.472, 1.859, 10.001], [8.992, 4.563, 5.794], [8.735, 7.497, 10.857], [10.44, 6.802, 5.803], [1.914, 0.979, 18.429], [10.389, 5.257, 6.276], [1.159, 1.893, 11.499], [3.793, 6.082, 8.413], [0.205, 0.524, 11.886], [9.46, 3.733, 9.986], [7.052, 1.098, 11.714], [3.939, 5.173, 5.3], [8.042, 10.459, 7.79], [7.034, 8.044, 7.667], [0.086, 0.824, 7.727], [4.993, 6.322, 7.369], [9.786, 8.22, 6.162], [7.77, 4.099, 6.784], [8.288, 8.8, 9.956], [9.235, 4.966, 9.003], [5.118, 0.432, 9.566], [6.305, 4.276, 6.125], [5.329, 0.082, 6.406], [9.193, 3.574, 11.608], [7.97, 1.132, 6.679], [10.423, 5.112, 7.911], [2.716, 8.46, 11.69], [9.665, 3.291, 16.359], [9.529, 3.226, 19.736], [5.528, 6.817, 23.399], [5.363, 5.342, 18.268], [7.075, 7.266, 19.021], [6.79, 3.237, 19.276], [4.391, 1.394, 17.578], [9.264, 7.385, 15.375], [8.291, 1.566, 21.637], [1.571, 8.563, 23.025], [4.157, 10.314, 21.926], [3.324, 4.56, 17.239], [9.404, 3.316, 21.926], [6.787, 5.264, 19.561], [5.569, 5.06, 21.443], [10.332, 9.296, 13.49], [-0.04, 6.336, 17.517], [4.342, 6.89, 19.891], [7.97, 6.812, 23.452], [2.718, 10.314, 23.45], [3.042, 5.064, 21.638], [9.747, 1.131, 17.608], [0.277, 6.816, 23.397], [1.678, 6.185, 19.422], [5.528, 3.313, 23.401], [0.32, 8.562, 21.44], [2.718, 3.313, 23.453], [1.57, 5.063, 23.025], [7.969, 10.313, 23.45], [6.823, 8.562, 23.027], [7.109, 1.303, 17.624], [1.571, 1.561, 23.026], [9.606, 6.75, 19.885], [0.319, 5.064, 21.439], [4.386, -0.143, 19.844], [5.539, 8.574, 19.386], [4.652, 8.832, 17.67], [3.041, 1.565, 21.637], [8.293, 8.563, 21.636], [8.29, 5.065, 21.635], [8.464, 7.067, 17.178], [4.33, 4.676, 14.493], [5.537, 1.418, 12.396], [9.698, 1.225, 14.311], [7.969, 3.315, 23.453], [5.569, 1.556, 21.444], [3.026, 10.087, 17.155], [0.318, 1.555, 21.441], [3.423, 5.236, 19.171], [9.627, -0.043, 19.821], [6.821, 1.562, 23.028], [8.311, 10.217, 18.142], [5.687, 1.413, 19.221], [-0.041, 5.013, 19.032], [0.46, 8.323, 15.173], [7.939, 3.137, 17.381], [4.156, 3.315, 21.93], [0.252, 1.596, 19.37], [2.718, 6.813, 23.451], [5.569, 8.561, 21.443], [6.695, 6.58, 16.055], [9.407, 10.314, 21.924], [6.821, 5.063, 23.028], [3.041, 8.564, 21.636], [0.278, 3.316, 23.395], [4.156, 6.816, 21.927], [5.529, 10.315, 23.399], [0.277, 10.314, 23.397], [1.378, 3.518, 18.85], [0.261, 1.678, 15.927], [9.636, 8.683, 17.836], [9.407, 6.814, 21.924], [1.774, 7.242, 14.321], [4.963, 1.762, 15.17], [2.074, 8.727, 18.224], [8.163, 5.878, 14.092], [8.3, 5.081, 18.162], [4.007, 3.306, 19.721], [3.287, 6.002, 12.025], [3.533, 6.425, 13.96], [2.883, 2.688, 17.779], [5.543, 8.385, 15.861], [5.855, 5.576, 11.782], [2.144, 2.2, 15.981], [6.496, 3.65, 16.194], [0.937, 9.114, 11.4], [1.214, 10.054, 15.953], [4.19, 3.609, 11.853], [7.33, 8.999, 16.771], [0.57, 7.914, 19.083], [4.086, 6.948, 15.873], [5.156, 5.161, 16.233], [6.869, 10.186, 19.516]]}, "run_times": ["melt and quench of 2 cells with the learned potential PET-MAD, 64 runs (165 atoms): 2,116 to 9,102 s each on 4 vCPUs (AMD EPYC, Intel Xeon).", "r²SCAN relaxation, 128 runs (165 atoms): 138 to 1,027 s each on 16 vCPUs (AMD EPYC, Intel Xeon).", "HSE06 single point, 4 runs (165 atoms): 750 to 912 s each on 16 vCPUs (Intel Xeon)."]}